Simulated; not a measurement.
{"series": "an adatom's exchange into the top layer, as the top layers change (dopant: P; crystal: Si; face: (001)-2×1; cover: none)", "what_changes": "the top layers", "about": "These values are gathered from the members' own records, and the series may have further members that aren't given here. A pair of members is compared in the methods that have both. The methods disagree on it if two put it in opposite orders, each by more than any stated margin, and it's otherwise too close to tell if one is within that margin. Signs are counted likewise. A percentage is null where the mean size is within the margin. Agreement between methods doesn't show that they're right.", "quantities": [{"quantity": "the barrier from the lowest earlier minimum on the surface to the saddle, in eV", "methods_and_checks": ["Plane-wave PAW DFT on slabs in the DFT code, with no zero-point terms. A learned potential proposed the structures, r²SCAN+rVV10 converged them, and any other method is a single point on those. This sort of step hasn't been checked against measurements. Where 17 of our saddles' energies from the gas were set against experiments, mostly for small molecules on silicon and metals, r²SCAN+rVV10 was off by 0.38 eV on average (70% of their mean size), and too low in 16. On the same structures the error was 0.30 eV (55%) in rev-vdW-DF2, 0.28 eV (51%) in RPBE. RPBE has no dispersion term, so can put a state that dispersion binds, as it does a large adsorbed molecule, far too high. The methods' agreement is therefore also counted without it."], "members": [{"member": "the crystal's own", "note": "Its value was withheld."}, {"member": "with its top layer of As", "r²SCAN+rVV10": 0.85, "HSE06-D3(BJ)": 0.87, "rev-vdW-DF2": 0.71, "RPBE": 0.74}, {"member": "with its top layer of Ge", "r²SCAN+rVV10": 0.78, "HSE06-D3(BJ)": 0.7, "rev-vdW-DF2": 0.54, "RPBE": 0.62}, {"member": "with its top layer of Sb", "note": "Its own record lists a doubt. ", "r²SCAN+rVV10": 0.87, "HSE06-D3(BJ)": 0.95, "rev-vdW-DF2": 0.66, "RPBE": 0.71}], "agreement": {"margin": 0.03, "all methods but RPBE": {"on_each_member's_sign": {"agree": 3, "disagree": 0}, "on_each_pair's_order": {"agree": 2, "disagree": 1}}, "all methods": {"on_each_member's_sign": {"agree": 3, "disagree": 0}, "on_each_pair's_order": {"agree": 2, "disagree": 1}}, "HSE06-D3(BJ) against r²SCAN+rVV10": {"on_each_member's_sign": {"agree": 3, "disagree": 0}, "on_each_pair's_order": {"agree": 2, "disagree": 0, "too_close_to_tell": 1}, "mean_difference": 0.00667, "mean_absolute_difference_as_percent_of_the_mean_size": 7.2, "mean_absolute_difference_in_changes_between_members_as_percent_of_their_mean_size": 177.8}, "rev-vdW-DF2 against r²SCAN+rVV10": {"on_each_member's_sign": {"agree": 3, "disagree": 0}, "on_each_pair's_order": {"agree": 2, "disagree": 0, "too_close_to_tell": 1}, "mean_difference": -0.197, "mean_absolute_difference_as_percent_of_the_mean_size": 23.6, "mean_absolute_difference_in_changes_between_members_as_percent_of_their_mean_size": 111.1}, "RPBE against r²SCAN+rVV10": {"on_each_member's_sign": {"agree": 3, "disagree": 0}, "on_each_pair's_order": {"agree": 2, "disagree": 0, "too_close_to_tell": 1}, "mean_difference": -0.143, "mean_absolute_difference_as_percent_of_the_mean_size": 17.2, "mean_absolute_difference_in_changes_between_members_as_percent_of_their_mean_size": 55.6}}}, {"quantity": "the largest rise on the whole way from the reactants to the products, any desorption included, in eV", "methods_and_checks": ["Plane-wave PAW DFT on slabs in the DFT code, with no zero-point terms. A learned potential proposed the structures, r²SCAN+rVV10 converged them, and any other method is a single point on those. This sort of step hasn't been checked against measurements. Where 17 of our saddles' energies from the gas were set against experiments, mostly for small molecules on silicon and metals, r²SCAN+rVV10 was off by 0.38 eV on average (70% of their mean size), and too low in 16. On the same structures the error was 0.30 eV (55%) in rev-vdW-DF2, 0.28 eV (51%) in RPBE. RPBE has no dispersion term, so can put a state that dispersion binds, as it does a large adsorbed molecule, far too high. The methods' agreement is therefore also counted without it."], "members": [{"member": "the crystal's own", "note": "Its value was withheld."}, {"member": "with its top layer of As", "r²SCAN+rVV10": 0.85, "HSE06-D3(BJ)": 0.87, "rev-vdW-DF2": 0.71, "RPBE": 0.74}, {"member": "with its top layer of Ge", "r²SCAN+rVV10": 0.78, "HSE06-D3(BJ)": 0.7, "rev-vdW-DF2": 0.54, "RPBE": 0.62}, {"member": "with its top layer of Sb", "note": "Its own record lists a doubt. ", "r²SCAN+rVV10": 0.87, "HSE06-D3(BJ)": 0.95, "rev-vdW-DF2": 0.66, "RPBE": 0.71}], "agreement": {"margin": 0.03, "all methods but RPBE": {"on_each_member's_sign": {"agree": 3, "disagree": 0}, "on_each_pair's_order": {"agree": 2, "disagree": 1}}, "all methods": {"on_each_member's_sign": {"agree": 3, "disagree": 0}, "on_each_pair's_order": {"agree": 2, "disagree": 1}}, "HSE06-D3(BJ) against r²SCAN+rVV10": {"on_each_member's_sign": {"agree": 3, "disagree": 0}, "on_each_pair's_order": {"agree": 2, "disagree": 0, "too_close_to_tell": 1}, "mean_difference": 0.00667, "mean_absolute_difference_as_percent_of_the_mean_size": 7.2, "mean_absolute_difference_in_changes_between_members_as_percent_of_their_mean_size": 177.8}, "rev-vdW-DF2 against r²SCAN+rVV10": {"on_each_member's_sign": {"agree": 3, "disagree": 0}, "on_each_pair's_order": {"agree": 2, "disagree": 0, "too_close_to_tell": 1}, "mean_difference": -0.197, "mean_absolute_difference_as_percent_of_the_mean_size": 23.6, "mean_absolute_difference_in_changes_between_members_as_percent_of_their_mean_size": 111.1}, "RPBE against r²SCAN+rVV10": {"on_each_member's_sign": {"agree": 3, "disagree": 0}, "on_each_pair's_order": {"agree": 2, "disagree": 0, "too_close_to_tell": 1}, "mean_difference": -0.143, "mean_absolute_difference_as_percent_of_the_mean_size": 17.2, "mean_absolute_difference_in_changes_between_members_as_percent_of_their_mean_size": 55.6}}}, {"quantity": "the reaction energy, in eV", "methods_and_checks": ["Plane-wave PAW DFT on slabs in the DFT code, with no zero-point terms. A learned potential proposed the structures, r²SCAN+rVV10 converged them, and any other method is a single point on those. This sort of step hasn't been checked against measurements. Where 17 of our saddles' energies from the gas were set against experiments, mostly for small molecules on silicon and metals, r²SCAN+rVV10 was off by 0.38 eV on average (70% of their mean size), and too low in 16. On the same structures the error was 0.30 eV (55%) in rev-vdW-DF2, 0.28 eV (51%) in RPBE. RPBE has no dispersion term, so can put a state that dispersion binds, as it does a large adsorbed molecule, far too high. The methods' agreement is therefore also counted without it."], "members": [{"member": "the crystal's own", "note": "Its own record lists a doubt. In one of its states a bare dimer is flat, and the methods disagree on what that costs. ", "r²SCAN+rVV10": -0.36, "HSE06-D3(BJ)": -0.34, "rev-vdW-DF2": -0.33, "RPBE": -0.31}, {"member": "with its top layer of As", "r²SCAN+rVV10": -0.25, "HSE06-D3(BJ)": -0.23, "rev-vdW-DF2": -0.25, "RPBE": -0.29}, {"member": "with its top layer of Ge", "r²SCAN+rVV10": -0.56, "HSE06-D3(BJ)": -0.56, "rev-vdW-DF2": -0.57, "RPBE": -0.57}, {"member": "with its top layer of Sb", "note": "Its own record lists a doubt. ", "r²SCAN+rVV10": -0.9, "HSE06-D3(BJ)": -0.84, "rev-vdW-DF2": -0.86, "RPBE": -0.9}], "agreement": {"margin": 0.03, "all methods but RPBE": {"on_each_member's_sign": {"agree": 4, "disagree": 0}, "on_each_pair's_order": {"agree": 6, "disagree": 0}}, "all methods": {"on_each_member's_sign": {"agree": 4, "disagree": 0}, "on_each_pair's_order": {"agree": 5, "disagree": 0, "too_close_to_tell": 1}}, "HSE06-D3(BJ) against r²SCAN+rVV10": {"on_each_member's_sign": {"agree": 4, "disagree": 0}, "on_each_pair's_order": {"agree": 6, "disagree": 0}, "mean_difference": 0.025, "mean_absolute_difference_as_percent_of_the_mean_size": 4.8, "mean_absolute_difference_in_changes_between_members_as_percent_of_their_mean_size": 8.4}, "rev-vdW-DF2 against r²SCAN+rVV10": {"on_each_member's_sign": {"agree": 4, "disagree": 0}, "on_each_pair's_order": {"agree": 6, "disagree": 0}, "mean_difference": 0.015, "mean_absolute_difference_as_percent_of_the_mean_size": 3.9, "mean_absolute_difference_in_changes_between_members_as_percent_of_their_mean_size": 8.4}, "RPBE against r²SCAN+rVV10": {"on_each_member's_sign": {"agree": 4, "disagree": 0}, "on_each_pair's_order": {"agree": 5, "disagree": 0, "too_close_to_tell": 1}, "mean_difference": 0.0, "mean_absolute_difference_as_percent_of_the_mean_size": 4.8, "mean_absolute_difference_in_changes_between_members_as_percent_of_their_mean_size": 13.0}}}]}